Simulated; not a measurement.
{"formula": "Ba2CaF8", "space_group": "C2/m", "property": "electric field gradients and quadrupole couplings", "method": {"name": "r²SCAN", "program": "dft", "known_error": "In our tests on 74 crystals, none a known magnet or with a U, 83 quadrupole couplings lay typically 10% from the measured ones, but small ones can be far off, and in four salts with nearly degenerate d orbitals Fe's Mössbauer splittings were mostly 1.6 to 3 times too large."}, "notes": ["The gradients are for atoms at rest. Vzz is the tensor's principal value of largest size. A coupling is the size of eQVzz/h, for the isotope's tabulated quadrupole moment Q (Stone, IAEA, INDC(NDS)-0833, 2021). A site's number counts its element's sites in the structure's order.", "The gradients are those of the magnetic state, whose order, uneven filling of the orbitals or slight distortion can give a site a gradient or an asymmetry that the structure's symmetry forbids. Where it makes a site's atoms differ, the largest is given. An NQR line leaves out the hyperfine field of that order, which would split it.", "The remaining notes are on the crystal's structure and ground state.", "The crystal's structure is within 0.1 Å of space group Immm.", "r²SCAN can give a metal moments that are too large, or that the real one lacks, and can choose the wrong order."], "caution": "Some of these results are doubtful; see the notes after them.", "structure": {"cell": {"a": 18.562, "b": 4.295, "c": 4.681, "beta": 104.55}, "sites": [["Ba", "4i", 0.3303, 0, 0.3297], ["Ca", "2a", 0, 0, 0], ["F", "4i", 0.1083, 0, 0.3585], ["F", "4i", 0.1092, 0, 0.8649], ["F", "4i", 0.2633, 0, 0.7629], ["F", "4i", 0.4996, 0, 0.2341]], "relaxed_in": "r²SCAN", "starting_structure": "a calculated one from the Alexandria database"}, "values": {"sites": {"Ba": {"Vzz_1e21_V_per_m2": -10.2, "asymmetry": 1.0, "isotope": "137Ba", "quadrupole_coupling_size_MHz": 58.2, "highest_NQR_line_MHz": 33.5}, "Ca": {"Vzz_1e21_V_per_m2": -3.57, "asymmetry": 0.32, "isotope": "43Ca", "quadrupole_coupling_size_MHz": 3.53, "highest_NQR_line_MHz": 0.748}, "F1": {"Vzz_1e21_V_per_m2": 14.5, "asymmetry": 0.05}, "F2": {"Vzz_1e21_V_per_m2": 14.5, "asymmetry": 0.05}, "F3": {"Vzz_1e21_V_per_m2": -0.32, "asymmetry": 0.55}, "F4": {"Vzz_1e21_V_per_m2": 18.5, "asymmetry": 0.15}}}, "ground_state": {"method": "r²SCAN", "program": "dft", "energy_above_hull_meV_per_atom": 77, "magnetic_order": "ferromagnetic", "kind_of_order_is_decided_in_this_method": false}, "notes_on_the_results": {"notes": ["At Ca, F1, F2, F3 and F4, a coarser mesh of k-points may change the gradient by up to a quarter, or by 0.04 × 10²¹ V/m² where it is small.", "Where the asymmetry is near 1, Vzz's sign and axis say little.", "The remaining notes are on the crystal's structure and ground state.", "The magnetic order is undecided, since the lowest states are too close to rank with confidence.", "The crystal's carriers and moments are those of holes in its anions' p bands. A functional without exact exchange spreads such holes too far, and so can a hybrid on the same symmetric structure. A real crystal would probably trap them, on single anions or in bonds between two, and not be a magnetic metal."]}, "run_times": {"this_property": ["r²SCAN single point with electric field gradients, 2 runs (11 atoms, spin-polarised): 43 s (512 k-points) and 78 s (1,024 k-points) on 16 vCPUs (AMD EPYC)."]}}